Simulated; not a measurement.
{"material": "amorphous Al₁O₀.₆N₀.₆ on GaN", "family": "amorphous insulators on GaN and silicon carbide", "design": {"channel": "GaN", "host": "Al", "guest": null, "share": 0.5, "nitrogen": 0.5}, "what": "one cell of amorphous Al₁O₀.₆N₀.₆", "formula": "Al60N36O36", "method": "Quenched from the melt with the learned potential PET-MAD, which also gave the vibrations, and relaxed with its cell in r²SCAN (our DFT code). The gap with vibrations is from one snapshot, so its difference from the gap at rest is noisy. A gap is at Γ. It passes over one filled level for every 20 anions, and up to as many empty ones that are spread over fewer than ten atoms. Our DFT code is version 0.2.0, and VASP is version 6.6.1, in our patched build r10. PET-MAD gives forces in two ways, as the gradient of its energy and by a quicker direct prediction, which needn't agree with it. This cell was quenched with the gradient, and the glasses in the method's own check against measurements with the direct forces. The optical permittivity is from r²SCAN in VASP.", "check_against_measurements": {"summary": "Barriers for holes were compared with 18 photoemission values from three groups, mostly of simple oxides on GaN. A change of insulator within one group's values was 0.63 eV off, against 1.03 eV for predicting no change, but among the metal oxides alone it was hardly better than predicting no change. Barriers for electrons failed the same check (1.6 eV off, no better than no change), and oxynitrides, the interface's own dipole and the other properties are unchecked.", "properties": {"barrier for holes": {"bar": "missed, with an error in a change of 0.63 eV, where 0.5 was allowed and predicting no change gives 1.03", "least_change_taken_as_resolved": "0.65 eV"}}, "failed": {"barrier for electrons": "an error in a change of 1.63 eV, against a bar of 0.50 and 1.60 for predicting no change"}}, "known_limit": "Against 12 measured cases on GaN and SiC, ten of this method's conduction edges were within about 0.8 eV, as often high as low. MgO's was about 3 eV too low, and that of an oxide of Al and Ti 1.5 eV too high. So a change in the barrier for electrons between insulators was no better than predicting none.", "caveats": ["By our own rule, a cell is partly crystallised if its cations' strongest Bragg peak is over half a perfect crystal's. Glassy ones have 0.15 to 0.4 of it, and some lie between.", "The hybrid's gaps of these glasses can miss those of real films by about 2 eV either way. Silica's is 9.9 eV against a measured 8.9 (Afanas'ev and Stesmans, 2000), and MgO's barriers on GaN are 2.3 eV for holes and 0.1 for electrons, against a measured 1.2 and 2.8 (Supardan and colleagues, 2019)."], "quench_ps": 13.8, "partly_crystallised": false, "density_g_cm3": 2.97, "optical_permittivity_zz": 3.495, "gap_ev": {"r2scan": 2.959, "hse06": 3.766, "dielectric_dependent_pbe0": 4.8, "dielectric_dependent_pbe0_with_vibrations": 4.602}, "cations": {"Al": {"anions_around": 4.083, "median_bond_angstrom": 1.851}}, "largest_force_left_ev_angstrom": 0.02, "structure_from_learned_potential": {"lattice_angstrom": [[11.482, 0.0, 0.0], [0.0, 11.482, 0.0], [0.0, 0.0, 11.482]], "sites_fractional": [["Al", 0.504, 0.6485, 0.2206], ["N", 0.8728, 0.7798, 0.1348], ["Al", 0.0655, 0.6507, 0.1307], ["N", 0.0208, 0.3371, 0.3957], ["O", 0.2814, 0.5533, 0.6943], ["O", 0.4912, 0.8228, 0.9407], ["Al", 0.2871, 0.2143, 0.8659], ["O", 0.7739, 0.3844, 0.7479], ["O", 0.7888, 0.2117, 0.3252], ["Al", 0.8674, 0.6928, 0.5195], ["Al", 0.2798, 0.3847, 0.0432], ["N", 0.9085, 0.4225, 0.9557], ["Al", 0.5043, 0.3123, 0.9018], ["Al", 0.2548, 0.4677, 0.8176], ["Al", 0.6099, 0.6606, 0.5115], ["Al", 0.7756, 0.7053, 0.7239], ["Al", 0.7297, 0.5319, 0.2874], ["N", 0.4579, 0.1483, 0.5475], ["N", 0.7394, 0.617, 0.5964], ["Al", 0.214, 0.8937, 0.4519], ["O", 0.6945, 0.7179, 0.9887], ["Al", 0.9546, 0.0159, 0.8648], ["Al", 0.9466, 0.4695, 0.4424], ["Al", 0.0618, 0.1843, 0.4333], ["Al", 0.7163, 0.7636, 0.1301], ["N", 0.8205, 0.0778, 0.7729], ["O", 0.2215, 0.6377, 0.1449], ["Al", 0.9801, 0.5609, 0.8885], ["N", 0.8534, 0.8937, 0.9264], ["O", 0.6634, 0.8169, 0.7729], ["O", 0.8201, 0.0005, 0.513], ["Al", 0.3881, 0.6712, 0.4231], ["O", 0.1318, 0.724, 0.7059], ["O", 0.7693, 0.2082, 0.5903], ["Al", 0.6783, 0.2816, 0.2382], ["N", 0.6013, 0.8222, 0.5321], ["N", 0.5902, 0.3012, 0.3672], ["N", 0.1738, 0.2853, 0.962], ["O", 0.1494, 0.3829, 0.606], ["Al", 0.528, 0.8612, 0.6638], ["Al", 0.3781, 0.8525, 0.8377], ["Al", 0.2897, 0.0195, 0.2052], ["Al", 0.5237, 0.2574, 0.6393], ["O", 0.3592, 0.3771, 0.4224], ["O", 0.0528, 0.7152, 0.279], ["Al", 0.0929, 0.1741, 0.067], ["Al", 0.9009, 0.7309, 0.2842], ["Al", 0.7694, 0.4642, 0.8801], ["N", 0.516, 0.5891, 0.8314], ["O", 0.439, 0.3894, 0.0304], ["O", 0.4011, 0.569, 0.2994], ["N", 0.8318, 0.6177, 0.8447], ["O", 0.2095, 0.2248, 0.4087], ["N", 0.0288, 0.6927, 0.9701], ["Al", 0.7244, 0.2862, 0.4631], ["Al", 0.4655, 0.1455, 0.1137], ["Al", 0.3102, 0.2789, 0.3052], ["O", 0.8816, 0.7856, 0.6491], ["O", 0.4173, 0.1818, 0.2617], ["N", 0.2621, 0.7926, 0.927], ["O", 0.6221, 0.1666, 0.1459], ["Al", 0.6998, 0.914, 0.452], ["N", 0.988, 0.2666, 0.1599], ["Al", 0.7436, 0.2275, 0.7448], ["N", 0.2529, 0.7324, 0.4742], ["Al", 0.1088, 0.2453, 0.673], ["Al", 0.5368, 0.927, 0.0377], ["Al", 0.3606, 0.0619, 0.6398], ["N", 0.0098, 0.0492, 0.012], ["Al", 0.3037, 0.6668, 0.0154], ["Al", 0.0802, 0.3845, 0.2507], ["N", 0.2382, 0.1497, 0.7268], ["O", 0.2779, 0.5221, 0.9594], ["Al", 0.2679, 0.7786, 0.6296], ["N", 0.307, 0.9517, 0.3407], ["O", 0.7611, 0.4098, 0.1917], ["N", 0.0579, 0.9277, 0.7735], ["O", 0.0096, 0.5033, 0.1622], ["O", 0.4541, 0.6318, 0.0744], ["N", 0.4545, 0.9828, 0.7538], ["N", 0.4062, 0.7644, 0.7052], ["N", 0.0357, 0.1271, 0.5835], ["Al", 0.903, 0.9464, 0.0738], ["N", 0.0906, 0.4822, 0.8048], ["Al", 0.1149, 0.6623, 0.4202], ["Al", 0.9099, 0.1555, 0.2473], ["Al", 0.51, 0.5192, 0.9749], ["Al", 0.9368, 0.9399, 0.4286], ["O", 0.4753, 0.7669, 0.314], ["N", 0.242, 0.3791, 0.1964], ["N", 0.0051, 0.5955, 0.5337], ["O", 0.8286, 0.0354, 0.1822], ["O", 0.0044, 0.2412, 0.7836], ["Al", 0.6779, 0.0334, 0.216], ["Al", 0.7362, 0.9541, 0.8434], ["N", 0.426, 0.1705, 0.9563], ["Al", 0.7257, 0.4579, 0.6163], ["O", 0.8639, 0.5831, 0.3415], ["N", 0.1615, 0.5165, 0.3702], ["Al", 0.9044, 0.3965, 0.1104], ["O", 0.2061, 0.1289, 0.1578], ["N", 0.257, 0.9421, 0.6013], ["O", 0.6222, 0.0102, 0.9342], ["Al", 0.8759, 0.0982, 0.6177], ["Al", 0.118, 0.7939, 0.867], ["O", 0.6452, 0.8961, 0.143], ["N", 0.4357, 0.9871, 0.1411], ["Al", 0.2625, 0.5284, 0.2524], ["O", 0.6334, 0.4209, 0.9473], ["O", 0.9921, 0.07, 0.3481], ["Al", 0.1979, 0.3847, 0.4599], ["N", 0.8283, 0.8133, 0.3966], ["O", 0.6584, 0.6421, 0.2013], ["Al", 0.4612, 0.9215, 0.304], ["Al", 0.8636, 0.7385, 0.9647], ["Al", 0.5135, 0.1559, 0.3978], ["Al", 0.5079, 0.4376, 0.4541], ["Al", 0.0375, 0.3468, 0.8833], ["N", 0.5974, 0.0111, 0.3536], ["Al", 0.43, 0.6057, 0.693], ["O", 0.8104, 0.4127, 0.4909], ["Al", 0.1414, 0.0268, 0.6746], ["N", 0.5923, 0.3819, 0.5818], ["N", 0.5859, 0.2226, 0.7851], ["Al", 0.0266, 0.8282, 0.6468], ["Al", 0.5203, 0.0908, 0.8493], ["N", 0.4675, 0.5906, 0.5361], ["O", 0.6195, 0.5464, 0.3898], ["O", 0.3628, 0.3496, 0.8149], ["Al", 0.5872, 0.7211, 0.8802], ["N", 0.0571, 0.8629, 0.4924], ["Al", 0.1157, 0.5441, 0.6563]]}, "structure_after_r2scan": {"lattice_angstrom": [[11.4, -0.101, -0.007], [-0.101, 11.39, 0.246], [-0.007, 0.246, 11.629]], "sites_fractional": [["Al", 0.5042, 0.6459, 0.2243], ["N", 0.8744, 0.779, 0.1332], ["Al", 0.0605, 0.6555, 0.1311], ["N", 0.0257, 0.3381, 0.3929], ["O", 0.2795, 0.557, 0.6961], ["O", 0.4911, 0.8206, 0.944], ["Al", 0.2857, 0.2152, 0.8668], ["O", 0.7772, 0.3838, 0.7451], ["O", 0.7885, 0.2134, 0.326], ["Al", 0.871, 0.6951, 0.522], ["Al", 0.2773, 0.3807, 0.0485], ["N", 0.9064, 0.4177, 0.9537], ["Al", 0.5035, 0.3124, 0.8943], ["Al", 0.2527, 0.4725, 0.8234], ["Al", 0.6104, 0.6615, 0.5109], ["Al", 0.773, 0.7055, 0.7218], ["Al", 0.7305, 0.5307, 0.2894], ["N", 0.4628, 0.1428, 0.5443], ["N", 0.7402, 0.6171, 0.5964], ["Al", 0.2194, 0.8981, 0.4581], ["O", 0.6957, 0.7126, 0.9889], ["Al", 0.9533, 0.0163, 0.863], ["Al", 0.9556, 0.475, 0.4343], ["Al", 0.062, 0.1839, 0.4357], ["Al", 0.7166, 0.7616, 0.1259], ["N", 0.818, 0.0768, 0.7697], ["O", 0.2181, 0.6418, 0.1425], ["Al", 0.979, 0.5603, 0.8876], ["N", 0.8504, 0.8942, 0.9277], ["O", 0.6629, 0.8168, 0.773], ["O", 0.8223, 0.9989, 0.5126], ["Al", 0.386, 0.668, 0.4266], ["O", 0.1297, 0.7242, 0.7087], ["O", 0.7683, 0.2075, 0.5878], ["Al", 0.6788, 0.2825, 0.2379], ["N", 0.6018, 0.8224, 0.533], ["N", 0.5866, 0.3017, 0.3613], ["N", 0.1729, 0.2842, 0.9637], ["O", 0.1466, 0.3857, 0.6042], ["Al", 0.5312, 0.8633, 0.6622], ["Al", 0.3807, 0.8503, 0.8352], ["Al", 0.3013, 0.0395, 0.2208], ["Al", 0.5305, 0.2506, 0.632], ["O", 0.3586, 0.3783, 0.4266], ["O", 0.0542, 0.7221, 0.2775], ["Al", 0.0894, 0.1709, 0.0675], ["Al", 0.9014, 0.735, 0.2841], ["Al", 0.7682, 0.4606, 0.8758], ["N", 0.511, 0.5878, 0.8384], ["O", 0.4375, 0.3772, 0.0351], ["O", 0.3963, 0.5692, 0.304], ["N", 0.8299, 0.6172, 0.8435], ["O", 0.2111, 0.222, 0.4117], ["N", 0.0248, 0.6908, 0.9692], ["Al", 0.7198, 0.2913, 0.4624], ["Al", 0.4689, 0.1522, 0.107], ["Al", 0.3143, 0.2844, 0.3121], ["O", 0.8831, 0.786, 0.6477], ["O", 0.4092, 0.1807, 0.256], ["N", 0.2618, 0.7907, 0.9224], ["O", 0.6245, 0.1722, 0.1434], ["Al", 0.7019, 0.9144, 0.45], ["N", 0.9854, 0.2649, 0.1582], ["Al", 0.7453, 0.2263, 0.7415], ["N", 0.2564, 0.7357, 0.4807], ["Al", 0.1083, 0.2465, 0.674], ["Al", 0.5315, 0.9266, 0.0392], ["Al", 0.3616, 0.0615, 0.6415], ["N", 0.0057, 0.0522, 0.0065], ["Al", 0.3041, 0.6658, 0.0155], ["Al", 0.0767, 0.3761, 0.2442], ["N", 0.2405, 0.1518, 0.7281], ["O", 0.277, 0.5206, 0.9641], ["Al", 0.2691, 0.775, 0.6346], ["N", 0.3184, 0.9577, 0.3509], ["O", 0.7606, 0.414, 0.19], ["N", 0.0546, 0.9269, 0.7737], ["O", 0.0084, 0.5024, 0.1607], ["O", 0.4537, 0.6232, 0.0794], ["N", 0.4581, 0.9823, 0.7525], ["N", 0.41, 0.7638, 0.7062], ["N", 0.0356, 0.128, 0.5867], ["Al", 0.9007, 0.9463, 0.0723], ["N", 0.0888, 0.4827, 0.8052], ["Al", 0.1162, 0.6721, 0.422], ["Al", 0.9061, 0.1541, 0.25], ["Al", 0.5081, 0.5123, 0.9813], ["Al", 0.9384, 0.9392, 0.4293], ["O", 0.4787, 0.7641, 0.3149], ["N", 0.2397, 0.3823, 0.2013], ["N", 0.0053, 0.5968, 0.5337], ["O", 0.8286, 0.0339, 0.1823], ["O", 0.0057, 0.2401, 0.7846], ["Al", 0.6756, 0.0313, 0.2096], ["Al", 0.7329, 0.954, 0.8447], ["N", 0.4254, 0.1669, 0.9508], ["Al", 0.7337, 0.4566, 0.6103], ["O", 0.8671, 0.5839, 0.3357], ["N", 0.1606, 0.5263, 0.3749], ["Al", 0.9016, 0.3971, 0.1081], ["O", 0.1981, 0.1234, 0.1604], ["N", 0.2544, 0.9424, 0.6082], ["O", 0.6209, 0.0107, 0.9348], ["Al", 0.8736, 0.0961, 0.6161], ["Al", 0.1164, 0.7923, 0.8649], ["O", 0.6439, 0.8925, 0.141], ["N", 0.4392, 0.9916, 0.1446], ["Al", 0.2562, 0.534, 0.2535], ["O", 0.6302, 0.4136, 0.9428], ["O", 0.9919, 0.0722, 0.3514], ["Al", 0.1927, 0.3869, 0.4578], ["N", 0.8297, 0.8138, 0.3964], ["O", 0.6576, 0.6391, 0.2001], ["Al", 0.4654, 0.9184, 0.3053], ["Al", 0.8617, 0.7363, 0.9615], ["Al", 0.5152, 0.1499, 0.3952], ["Al", 0.5073, 0.4397, 0.4544], ["Al", 0.0351, 0.3436, 0.8835], ["N", 0.6009, 0.0106, 0.3499], ["Al", 0.432, 0.6045, 0.6956], ["O", 0.8161, 0.415, 0.4854], ["Al", 0.142, 0.029, 0.6788], ["N", 0.6021, 0.3761, 0.5707], ["N", 0.585, 0.2241, 0.7802], ["Al", 0.0292, 0.8304, 0.6464], ["Al", 0.5191, 0.0902, 0.8475], ["N", 0.4686, 0.5866, 0.5399], ["O", 0.619, 0.5502, 0.3897], ["O", 0.3607, 0.3556, 0.8189], ["Al", 0.5859, 0.7196, 0.8835], ["N", 0.0595, 0.8609, 0.491], ["Al", 0.1147, 0.5429, 0.6548]]}, "run_times": ["r²SCAN and HSE06 on the channel's crystal in our DFT code (4 atoms): 11 s on 16 vCPUs (Intel Xeon).", "melt and quench of the insulator on the channel with PET-MAD, 10 runs (316 atoms): 770 to 1,393 s each on 16 vCPUs (AMD EPYC, Intel Xeon).", "r²SCAN relaxation of the stack in our DFT code, 10 runs (406 atoms): 304 to 527 s each on 16 vCPUs (AMD EPYC, Intel Xeon).", "melt, quench and vibrations of the glass with PET-MAD, on its energy's gradient, 6 runs (132 atoms): 3,663 to 5,017 s each on 4 vCPUs (Intel Xeon).", "r²SCAN relaxation of the glass in our DFT code, 6 runs (132 atoms): 74 to 415 s each on 16 vCPUs (AMD EPYC, Intel Xeon).", "levels of the glass in our DFT code, once with HSE06 and twice with dielectric-dependent PBE0, 6 runs (132 atoms): 124 to 283 s each on 16 vCPUs (AMD EPYC)."]}